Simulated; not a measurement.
{"stack": "Si₃N₄ on Si(111)", "model": "The clean cell has 280 atoms and is 11.5 × 13.3 Å in the plane. It repeats 15 Å of Si and 12 Å of amorphous Si₃N₄, with no vacuum. In the plane the Si has r²SCAN's lattice constant (a = 5.444 Å). The film is one small network of about 2.8 g/cm³, which stands in for the glass. 15% of its atoms are H, which its band edges and permittivity leave out. The channel's atoms with one, two and three bonds to N number 11, 0 and 0 at interface 1, and 11, 0 and 0 at interface 2. The cell has one twofold N atom and one fourfold N atom. The cell is one of 48 networks that were annealed by switching bonds under a model of springs, with 25 H atoms on chosen sorts of site. The learned potential PET-MAD relaxed the lowest, and r²SCAN chose among eight for a low energy, a clean gap, a small field in the channel and a usual density. The cell was aged until 47 anneals and pushes with PET-MAD proposed nothing that r²SCAN put 0.01 eV lower. r²SCAN then relaxed its atoms and its period. A real interface has many local structures, and this is only one.", "method": "Plane-wave PAW DFT, with waves that fade out about a cutoff of 510 eV and end at 561, the one k-point (¼, ¼, ¼) and 0.01 eV of Gaussian smearing. The meta-GGA r²SCAN and the screened hybrid HSE06 each relaxed all the atoms, at a fixed lattice. A layer's band edges are calculated apart, in the same functional on a k-mesh, and lined up by the potential at its inner atoms. They are the bulk material's, and lack a thin layer's confinement, though a monolayer's are those of the lone sheet. A crystal's have r²SCAN's shift from spin–orbit coupling, which nothing else has, and a glass's lie in the tails of its bands. The edges of Si are its own crystal's, unstrained, over the whole zone and with r²SCAN's shift from spin–orbit coupling. The edges of amorphous Si₃N₄ are the mean highest filled and lowest empty levels of 6 bulk cells of about 110 atoms, less any on an atom that lacks a bond. They lie in its bands' tails, lack spin–orbit coupling, and in HSE06 scatter by 0.19 and 0.12 eV. Learned potentials quenched those cells, which were picked from more for a low energy and a wide gap, and DFT relaxed them.", "known_errors": "Against 36 measured valence offsets at insulators, HSE06 was 0.73 eV off on average (36% of their size), mostly too low. That missed our marks, but beat predicting no change between like cases. Against 21 measured barriers for electrons, counted from either edge of the channel, HSE06 was 0.62 eV off on average (19% of their size). That missed our marks, but beat predicting no change between like cases. Laboratories differ by over 1 eV on several of these pairs, and many samples have an interlayer that these stacks lack. This stack's HSE06 barrier for holes from Si into amorphous Si₃N₄, as a mean over its interfaces, is 0.50 eV (26%) under the median of 5 laboratories' measurements. This stack's HSE06 barrier for electrons from the valence edge of Si into amorphous Si₃N₄, as a mean over its interfaces, is 0.13 eV (4%) under one laboratory's measurement. At the nitride's K centre (a dangling bond on Si with three N behind it), HSE06 had the neutral's spin on that Si, as measured, at 6 of 6 sites, and the measured negative U at 2 of 6 sites (with no value at 1). The mean of its two levels was 1.22 eV too low (27% of the gap). This is no independent check. So small an interface with a glass has a dipole of its own: over the unstrained models of SiO₂ on Si(001), HSE06's barrier for holes runs from 3.4 to 4.1 eV, a range of 18%. G₀W₀'s edges aren't shown to be better than the hybrids'. It has no vertex terms or vibrations, its gap of Si is 1.41 eV, or 26% over the 1.12 measured at room temperature, and a start from r²SCAN made seven crystals' gaps 6 to 15% narrower.", "band_offsets": [{"at": "interface 1, Si(111) under Si₃N₄", "from": "Si", "into": "amorphous Si₃N₄", "barrier for holes, eV": {"HSE06": 1.49, "HISS": 1.78, "TASK": 1.39, "r²SCAN": 1.16}, "barrier for electrons, eV": {"HSE06": 1.82, "HISS": 2.09, "TASK": 2.12, "r²SCAN": 1.63}}, {"at": "interface 2, Si(111) under Si₃N₄", "from": "Si", "into": "amorphous Si₃N₄", "barrier for holes, eV": {"HSE06": 1.31, "HISS": 1.6, "TASK": 1.19, "r²SCAN": 0.97}, "barrier for electrons, eV": {"HSE06": 2.01, "HISS": 2.27, "TASK": 2.32, "r²SCAN": 1.83}}], "layers": [{"material": "Si", "heights_angstrom": [0.0, 14.8], "bulk_gap_eV": {"HSE06": 1.13, "HISS": 1.41, "TASK": 1.0, "r²SCAN": 0.76}, "the edges' shifts by G₀W₀ from HSE06, in the bulk crystal, eV": {"valence": -0.55, "conduction": -0.27}, "HSE06's slope of an electron's energy along z, eV/nm, by a fit that is drawn towards zero where the sites scatter": 0.08}, {"material": "amorphous Si₃N₄", "heights_angstrom": [14.8, 26.3], "bulk_gap_eV": {"HSE06": 4.44, "HISS": 5.27, "TASK": 4.51, "r²SCAN": 3.55}, "HSE06's slope of an electron's energy along z, eV/nm, by a fit that is drawn towards zero where the sites scatter": 0.06}], "this_cell's_own_gap_at_its_k_point_eV": {"HSE06": 1.57, "HISS": 1.86, "TASK": 1.46, "r²SCAN": 1.17}, "structure_in_HSE06": {"lattice_angstrom": [[11.549, 0.0, 0.0], [0.0, 13.336, 0.0], [-0.983, 0.651, 26.348]], "symbols": ["Si", "Si", "Si", "Si", "Si", "Si", "Si", "Si", "Si", "Si", "Si", "Si", "Si", "Si", "Si", "Si", "Si", "Si", "Si", "Si", "Si", "Si", "Si", "Si", "Si", "Si", "Si", "Si", "Si", "Si", "Si", "Si", "Si", "Si", "Si", "Si", "Si", "Si", "Si", "Si", "Si", "Si", "Si", "Si", "Si", "Si", "Si", "Si", "Si", "Si", "Si", "Si", "Si", "Si", "Si", "Si", "Si", "Si", "Si", "Si", "Si", "Si", "Si", "Si", "Si", "Si", "Si", "Si", "Si", "Si", "Si", "Si", "Si", "Si", "Si", "Si", "Si", "Si", "Si", "Si", "Si", "Si", "Si", "Si", "Si", "Si", "Si", "Si", "Si", "Si", "Si", "Si", "Si", "Si", "Si", "Si", "Si", "Si", "Si", "Si", "Si", "Si", "Si", "Si", "Si", "Si", "Si", "Si", "Si", "Si", "Si", "Si", "Si", "Si", "Si", "Si", "Si", "Si", "Si", "Si", "H", "H", "Si", "H", "Si", "H", "N", "H", "N", "H", "N", "H", "N", "H", "N", "H", "N", "H", "N", "H", "N", "H", "N", "H", "N", "H", "N", "H", "N", "H", "N", "H", "N", "H", "N", "H", "N", "H", "N", "H", "N", "H", "N", "H", "N", "H", "N", "H", "Si", "Si", "Si", "Si", "Si", "Si", "Si", "Si", "Si", "Si", "Si", "Si", "Si", "Si", "Si", "Si", "Si", "Si", "Si", "Si", "Si", "Si", "Si", "Si", "Si", "Si", "Si", "Si", "Si", "Si", "Si", "Si", "Si", "Si", "Si", "Si", "Si", "Si", "Si", "Si", "Si", "Si", "Si", "Si", "Si", "Si", "Si", "Si", "Si", "Si", "N", "N", "N", "N", "N", "N", "N", "N", "N", "N", "N", "N", "N", "N", "N", "N", "N", "N", "N", "N", "N", "N", "N", "N", "N", "N", "N", "N", "N", "N", "N", "N", "N", "N", "N", "N", "N", "N", "N", "N", "N", "N", "N", "N", "N", "N", "N", "N", "N", "N", "N", "N", "N", "N", "N", "N", "N", "N", "N", "N", "N", "N"], "positions_angstrom": [[3.49, 0.19, 0.77], [1.62, 3.39, 0.49], [11.15, 6.68, 0.46], [11.23, 0.31, 0.73], [5.29, 3.6, 0.7], [9.35, 3.39, 0.99], [7.44, 6.5, 0.45], [7.49, 0.19, 1.15], [1.78, 10.18, 0.65], [5.69, 10.21, 0.71], [3.62, 6.92, 0.56], [9.32, 10.24, 0.93], [11.33, 2.41, 1.72], [7.27, 2.48, 1.6], [1.65, 5.69, 1.19], [5.45, 5.76, 1.52], [3.69, 9.1, 1.45], [3.49, 2.39, 1.57], [1.58, 12.4, 1.49], [11.32, 9.0, 1.26], [9.33, 5.66, 1.59], [5.47, 12.41, 1.55], [9.44, 12.42, 1.8], [7.48, 8.85, 1.39], [11.31, 2.38, 4.02], [7.39, 2.42, 3.94], [1.67, 5.69, 3.67], [5.52, 5.75, 3.89], [3.64, 9.06, 3.81], [3.56, 2.39, 3.91], [1.63, 12.4, 3.86], [11.33, 9.02, 3.71], [9.36, 5.72, 3.93], [5.49, 12.41, 3.89], [9.43, 12.39, 4.08], [7.45, 8.98, 3.79], [1.67, 1.26, 4.74], [5.49, 1.29, 4.71], [3.57, 4.62, 4.63], [1.69, 7.91, 4.53], [11.34, 11.21, 4.68], [11.32, 4.63, 4.65], [9.33, 1.31, 4.75], [5.53, 7.96, 4.67], [9.4, 7.95, 4.62], [7.42, 11.25, 4.6], [7.42, 4.63, 4.71], [3.57, 11.27, 4.61], [1.68, 1.27, 7.09], [5.51, 1.29, 7.06], [3.59, 4.6, 7.02], [1.69, 7.91, 6.93], [-0.23, 11.27, 7.02], [-0.25, 4.61, 7.02], [9.34, 1.28, 7.1], [5.52, 7.96, 7.03], [9.38, 7.94, 6.98], [7.41, 11.28, 6.97], [7.44, 4.62, 7.06], [3.59, 11.28, 6.95], [3.61, 13.47, 7.8], [1.66, 3.51, 7.85], [-0.23, 6.83, 7.76], [-0.26, 13.51, 7.84], [5.53, 3.51, 7.86], [9.36, 3.5, 7.87], [7.44, 6.84, 7.79], [7.41, 13.49, 7.87], [1.69, 10.14, 7.72], [5.5, 10.19, 7.8], [3.6, 6.81, 7.8], [9.35, 10.18, 7.71], [3.63, 13.46, 10.13], [1.65, 3.52, 10.23], [-0.23, 6.82, 10.11], [-0.25, 13.55, 10.21], [5.57, 3.51, 10.25], [9.35, 3.48, 10.24], [7.42, 6.83, 10.14], [7.4, 13.48, 10.26], [1.69, 10.18, 10.04], [5.49, 10.19, 10.16], [3.63, 6.78, 10.17], [9.35, 10.18, 10.03], [-0.28, 2.44, 11.12], [7.45, 2.35, 11.16], [1.68, 5.75, 11.01], [5.55, 5.72, 11.11], [3.56, 9.02, 10.84], [3.61, 2.36, 10.84], [1.69, 12.39, 10.88], [-0.25, 9.08, 10.72], [9.36, 5.74, 10.87], [5.47, 12.36, 11.11], [9.37, 12.37, 10.88], [7.44, 9.06, 10.84], [-0.3, 2.57, 13.56], [7.47, 2.3, 13.64], [1.77, 5.81, 13.4], [5.6, 5.74, 13.55], [3.47, 9.04, 13.15], [3.61, 2.36, 13.13], [1.67, 12.45, 13.21], [-0.28, 9.08, 13.0], [9.35, 5.8, 13.19], [5.4, 12.32, 13.55], [9.38, 12.35, 13.21], [7.4, 9.08, 13.16], [1.67, 1.37, 14.03], [5.32, 1.22, 14.34], [3.64, 4.48, 14.09], [1.52, 8.06, 14.08], [-0.2, 11.25, 13.89], [-0.26, 5.04, 14.21], [9.54, 1.06, 14.3], [5.43, 8.09, 14.0], [9.36, 8.05, 13.88], [7.45, 11.25, 14.01], [7.63, 4.65, 14.34], [3.38, 11.12, 14.17], [7.63, 11.05, 15.48], [9.13, 10.62, -0.51], [9.28, 7.45, 18.39], [8.19, 7.9, 17.54], [8.69, 0.67, 19.94], [7.33, 1.08, 19.54], [9.67, 8.22, 15.59], [9.37, 9.11, 15.96], [1.68, 5.89, 23.29], [2.6, 5.48, 23.12], [7.08, 0.76, 25.86], [7.67, 13.32, 25.61], [8.48, 7.78, 19.99], [9.08, 7.89, 20.81], [3.89, 4.7, 25.39], [3.39, 5.57, 25.32], [5.07, 11.25, 25.38], [4.95, 12.25, 25.22], [3.67, 8.51, 17.79], [3.24, 7.63, 17.51], [3.22, 12.15, 18.51], [3.52, 12.42, 17.58], [0.65, 13.05, 17.73], [0.3, 0.54, 18.21], [2.45, 1.98, 20.5], [1.64, 1.75, 19.93], [1.97, 1.45, 15.74], [1.54, 0.79, 16.39], [7.17, 2.24, 16.81], [7.11, 2.13, 15.8], [-0.59, 2.89, 19.44], [0.15, 3.52, 19.16], [5.38, 8.7, 15.62], [6.14, 8.37, 16.21], [1.13, 10.83, 25.26], [2.01, 11.2, 24.96], [2.96, 7.65, 25.17], [3.89, 7.99, 24.96], [5.61, 2.98, 24.88], [6.29, 3.66, 25.22], [10.17, 10.16, 24.91], [10.13, 11.09, 25.31], [9.56, 5.82, 18.15], [10.04, 5.38, 18.93], [2.95, 5.53, 18.04], [2.01, 5.43, 17.67], [10.28, 3.39, 16.86], [-0.29, 3.19, 16.68], [9.71, 5.01, 16.64], [3.09, 5.58, 19.75], [8.91, 9.92, 23.79], [9.44, 5.04, 22.52], [10.48, 7.48, 23.65], [9.13, 2.67, 24.59], [7.11, 3.93, 17.26], [3.77, 9.65, 22.03], [4.41, 3.85, 24.0], [1.55, 11.93, 18.71], [6.36, 1.53, 24.56], [6.6, 8.98, 22.54], [0.1, 3.53, 23.49], [1.36, 10.48, 21.37], [4.45, 11.15, 19.18], [3.31, 1.08, 24.03], [5.58, 13.58, 20.17], [1.33, 10.11, 16.32], [3.35, 2.24, 16.31], [5.49, 13.14, 22.57], [1.97, 7.54, 23.77], [0.67, 5.57, 21.9], [10.38, 3.16, 21.01], [6.47, 6.11, 23.39], [10.21, 10.1, 21.78], [5.95, 1.15, 17.38], [7.61, 1.96, 21.97], [7.8, 4.17, 20.18], [2.08, 1.96, 22.21], [6.61, 11.5, 18.04], [3.77, 2.56, 19.45], [-0.43, 7.62, 16.31], [9.24, 11.22, 19.14], [5.51, 4.41, 21.22], [5.95, 10.66, 24.07], [6.84, 7.01, 20.47], [4.3, 9.57, 16.63], [8.76, 13.36, 17.2], [7.35, 9.25, 19.68], [0.19, 9.94, 24.17], [0.09, 9.34, 19.04], [9.65, 2.71, 18.29], [-0.59, 12.39, 16.66], [8.36, 5.7, 25.0], [7.74, 11.55, 21.71], [2.21, 7.69, 20.83], [4.04, 4.39, 17.28], [0.6, 1.72, 24.9], [4.44, 8.38, 19.3], [2.77, 12.51, 21.62], [7.82, 1.91, 23.67], [0.99, 10.4, 18.02], [1.51, 11.96, 20.44], [8.59, 12.33, 20.31], [4.37, 12.96, 21.27], [9.12, 11.17, 22.6], [3.0, 10.45, 15.81], [8.55, 4.04, 25.59], [8.09, 4.8, 16.03], [9.84, 13.58, 15.86], [0.61, 1.93, 23.19], [3.34, 2.69, 23.25], [0.15, 11.22, 15.63], [6.78, 3.24, 21.23], [0.15, 10.44, 22.52], [10.35, 10.16, 20.0], [7.04, 13.01, 17.27], [7.29, 9.54, 24.08], [1.03, 8.43, 15.79], [4.79, 1.24, 16.07], [0.34, 3.91, 21.79], [-0.84, 6.21, 22.52], [5.64, 4.6, 17.51], [4.13, 9.81, 20.27], [6.13, 8.11, 19.38], [1.53, 6.11, 20.54], [6.54, 7.35, 22.15], [2.72, 8.26, 22.38], [3.71, 7.13, 20.15], [9.29, 4.52, 20.94], [9.69, 6.87, 25.13], [9.67, 11.91, 17.67], [6.53, 11.89, 23.0], [1.18, 9.0, 20.35], [6.74, 6.45, 25.15], [3.27, 2.87, 17.89], [0.64, 3.49, 25.16], [0.42, 8.21, 24.13], [6.58, 0.65, 21.56], [6.62, 5.41, 20.3], [5.22, 10.57, 17.68], [10.84, 8.16, 18.04], [2.74, 10.94, 22.33], [5.14, 1.43, 19.02], [2.43, 13.68, 22.77], [8.18, 3.61, 18.64], [5.89, 12.06, 19.49], [4.07, 4.16, 20.27], [9.17, 1.81, 21.16], [5.08, 9.55, 23.06], [9.39, 1.04, 18.44], [2.17, 1.0, 25.38], [-0.55, 5.87, 15.82], [10.36, 1.47, 25.35], [4.97, 13.91, 24.01], [9.61, 8.7, 22.75], [7.85, 10.36, 18.53], [3.54, 3.88, 15.69], [5.2, 4.98, 22.87], [8.07, 5.51, 23.32], [7.21, 9.93, 21.21], [9.96, 3.61, 23.4]]}, "run_times": ["r²SCAN relaxation (280 atoms): 68 s on 16 vCPUs (AMD EPYC).", "r²SCAN single point with a search for lower states in the DFT code (280 atoms): 126 s on 16 vCPUs (AMD EPYC).", "HSE06 relaxation (280 atoms): 313 s on 16 vCPUs (AMD EPYC).", "HSE06 single point with a search for lower states in the DFT code (280 atoms): 31 s on one H200.", "HISS single point with a search for lower states in the DFT code (280 atoms): 64 s on one H200.", "TASK single point with a search for lower states in the DFT code (280 atoms): 109 s on 16 vCPUs (AMD EPYC)."]}